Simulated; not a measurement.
{"formula": "Ba2YF7", "space_group": "C2/c", "property": "band gap", "method": {"name": "HSE06, without phonons or spin–orbit coupling, but for the values that name the coupling", "program": "dft"}, "notes": ["HSE06's band edges were sought on its k-mesh, at points where the ground state's bands lie at or near their edges, and where its own levels pointed to a narrower gap. So a place that symmetry doesn't fix is usually taken from those bands, and is only rough.", "Coordinates of k are in the reciprocal axes of the conventional cell."], "caution": "The crystal's structure or ground state is in some doubt; see the notes after the results.", "values": {"band_gap_eV": 9.21, "gap_type": "indirect", "valence_top_at": "near k = (1, 0.31, 0)", "conduction_bottom_at": "Γ", "least_direct_gap_eV": 9.25, "least_direct_gap_at": "Γ", "band_gap_with_spin_orbit_eV": 9.21}, "structure": {"cell": {"a": 13.619, "b": 6.728, "c": 8.099, "beta": 125.43}, "sites": [["Ba", "8f", 0.1785, 0.0061, 0.2579], ["Y", "4e", 0, 0.5134, 0.25], ["F", "4e", 0, 0.8635, 0.25], ["F", "8f", 0.0822, 0.3618, 0.0748], ["F", "8f", 0.126, 0.2586, 0.4549], ["F", "8f", 0.1868, 0.3832, 0.8621]], "relaxed_in": "r²SCAN", "starting_structure": "a calculated one from the Materials Project"}, "ground_state": {"method": "r²SCAN", "program": "dft", "energy_above_hull_meV_per_atom": 39, "band_gap_eV": 7.9, "magnetic_order": "none"}, "notes_on_the_results": {"notes": ["Spin–orbit coupling doesn't change the gap in r²SCAN on this structure, and so is taken not to change HSE06's.", "The remaining notes are on the crystal's structure and ground state.", "Another structure of this formula, one from the Materials Project in space group P2_1/c, lies 21 meV per atom below the crystal."], "on_the_method": {"known_error": "In our tests on 19 halides to which it gave over 6 eV, HSE06 was 2 eV narrower than the measured gap on average."}}, "run_times": {"this_property": ["HSE06 single point with band energies (20 atoms, 3×3×3 k-mesh, bands at 7 k-points): 34 s on 16 vCPUs (AMD EPYC).", "r²SCAN+SOC single point with band energies (20 atoms, 36 k-points, with a search for the band edges over many further k-points): 25 s on 16 vCPUs (AMD EPYC).", "Together these used 16 vCPU-minutes.", "Of these, the runs added for a study of the band edges with spin–orbit coupling (methods run: r²SCAN+SOC) used 6.7 vCPU-minutes.", "A calculation may also rest on runs that weren't added for it."]}}